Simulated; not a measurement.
{"formula": "Ba2Sr2Bi2Se", "space_group": "I4/mmm", "property": "dielectric response", "method": {"name": "r²SCAN perturbation theory for the field, and r²SCAN+rVV10 finite displacements for the vibrations, at 0 K", "program": "dft", "known_error": "In our tests against measurements, in r²SCAN, electronic permittivities of main-group and closed-shell compounds were typically 4% too high (65 crystals)."}, "notes": ["In our tests on crystals that have gaps under 1.5 eV and no Pb or Bi, the electronic permittivity was up to 40% off.", "The indices and the reflectance, at normal incidence, hold well below the gap and above the vibrations, and the polarisability is by Clausius and Mossotti's relation. A single permittivity is a mean over directions, and the single index and the reflectance follow from the mean electronic permittivity. The principal indices are listed lowest first, and the birefringence is their spread.", "Tensors have x along a and y in the plane of a and b, and a Born tensor is that of the atom at its site's listed position, with a row for each direction of the field.", "The listed frequencies are harmonic, at Γ and transverse, with each degenerate set given once. Stability away from Γ wasn't calculated.", "The remaining notes are on the crystal's structure and ground state.", "The ground state's two gaps alone don't show whether spin–orbit coupling has inverted the bands.", "Without spin–orbit coupling, the gap in r²SCAN+rVV10 of a compound of Pb, Bi or Po can be far wider than the real one, as it is in PbTe and Bi₂Te₃.", "With spin–orbit coupling a gap in r²SCAN+rVV10 is usually too narrow, unless the bands are inverted, so it needn't be nearer the real one than the gap without."], "caution": "Some of these results are doubtful; see the notes after them.", "structure": {"cell": {"a": 5.645, "c": 18.354}, "sites": [["Ba", "4e", 0, 0, 0.178], ["Sr", "4c", 0, 0.5, 0], ["Bi", "4e", 0, 0, 0.3706], ["Se", "2a", 0, 0, 0]], "relaxed_in": "r²SCAN+rVV10", "starting_structure": "a calculated one from the Alexandria database"}, "values": {"static_permittivity": null, "electronic_permittivity": 9.27, "ionic_permittivity": null, "refractive_index": 3.04, "principal_refractive_indices": [2.939, 3.096, 3.096], "birefringence": 0.156, "reflectance_below_the_gap": 0.256, "electronic_polarisability_Å3_per_formula_unit": 51.2, "static_permittivity_tensor": null, "electronic_permittivity_tensor": [[9.58, 0, 0], [0, 9.58, 0], [0, 0, 8.64]], "born_charges_e": [{"site": "Ba", "mean": 2.59, "tensor": [[2.6, 0, 0], [0, 2.6, 0], [0, 0, 2.58]]}, {"site": "Sr", "mean": 2.38, "tensor": [[3.04, 0, 0], [0, 2.07, 0], [0, 0, 2.03]]}, {"site": "Bi", "mean": -3.42, "tensor": [[-3.55, 0, 0], [0, -3.55, 0], [0, 0, -3.16]]}, {"site": "Se", "mean": -3.12, "tensor": [[-3.22, 0, 0], [0, -3.22, 0], [0, 0, -2.91]]}], "infrared_active_frequencies_cm-1": [10, 54, 77, 79, 92, 119, 261], "permittivity_that_each_adds": null, "other_optical_frequencies_cm-1": [36, 46, 47, 73, 100], "highest_polar_longitudinal_frequency_cm-1": 266}, "ground_state": {"method": "r²SCAN+rVV10", "program": "dft", "energy_above_hull_meV_per_atom": 89, "magnetic_order": "none"}, "notes_on_the_results": {"notes": ["The least direct gap is only 0.93 eV in r²SCAN+rVV10, whose gaps are usually too narrow, and spin–orbit coupling is left out, so the electronic permittivity and the figures that follow from it may be far off.", "The static permittivity is too unsure to count as a result. A polar vibration, at 10 cm⁻¹, is too near zero to tell whether the crystal would distort, since for such a vibration a real frequency under 20 cm⁻¹ can't be told from an imaginary one. As calculated, the static permittivity would be 260 in the plane of a and b and 18.0 along c, with a mean of 180. The polar vibrations' mean frequency, weighted by what each adds and taken over inverse squares, is only roughly 11 cm⁻¹.", "The lowest optical vibration's kinetic energy is 68% Ba and 27% Bi, and the highest one's 53% Sr and 47% Se.", "Spin–orbit coupling more than halves the gap in r²SCAN+rVV10, so these values, which leave it out, may be far off.", "The structure's symmetry forbids piezoelectricity."]}, "run_times": {"this_property": ["r²SCAN+rVV10 finite-difference Γ-point phonons with their ground state, 2 runs (7 atoms): 51 s (72 k-points) and 3.7 min (392 k-points) on 16 vCPUs (Intel Xeon).", "r²SCAN DFPT permittivity and Born charges with their ground state (7 atoms, 72 k-points, further k-points of its own for the field's response): 41 s on 16 vCPUs (Intel Xeon).", "Together these used 83 vCPU-minutes."]}}